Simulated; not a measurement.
{"formula": "Rb2TbScTe4", "space_group": "P2/m", "property": "point defect", "of": {"defect": "F on Te's site", "site": ["Te", "2m", 0.2438, 0, 0.6996]}, "method": {"name": "HSE06 supercell at one k-point, with the atoms held where r²SCAN+rVV10 left them after a search in PBEsol, and corrected for its size", "program": "VASP 6.6.1, with our DFT code for the band gap and the permittivities, and pydefect 0.10.1 for the correction"}, "notes": ["Charges from +1 to −1 were calculated, in a supercell of 48 atoms whose images lie 9.8 Å apart. There, at one mean-value k-point, away from Γ, VASP relaxed eleven defect structures with PBEsol, and then, with r²SCAN+rVV10, the best at each charge that the defect held. A relaxation stops, often at its first step in the second functional, once it is predicted to gain under 4 meV more in the first or 8 meV in the second, and that gain is counted. One that runs out of steps may have up to 50 meV left. The size correction (after Kumagai and Oba) uses a static permittivity of 7.8 to 15.7 by axis. Of two sites it is on the one that is lowest at a charge of +1, by 0.15 eV in PBEsol. Its other charges were started only there, and on another site its levels may differ.", "Only the nearest neighbours are listed, so longer bonds may be left out.", "A shallow level's depth isn't the hybrid's own, since the model takes its mass and permittivity from the study in r²SCAN.", "The remaining notes are on the crystal's structure and ground state.", "Tb is calculated as trivalent, with its 4f electrons held in the core, so their moment and levels are left out. Its PAW file is pslibrary's, regenerated with an added f projector that was set by agreement with VASP.", "The gap in r²SCAN+rVV10 is typically 20 to 30% too narrow, by our tests."], "caution": "Some of these results are doubtful; see the notes after them.", "values": {"host_band_gap_eV": 1.72, "stable_charges": [1, 0], "transition_levels": [{"charges": "+1/0", "above_valence_band_eV": 1.66, "below_conduction_band_eV": 0.05, "kind": "shallow donor"}]}, "structure": {"cell": {"a": 7.626, "b": 4.399, "c": 8.792, "beta": 106.77}, "sites": [["Rb", "1a", 0, 0, 0], ["Rb", "1e", 0.5, 0.5, 0], ["Tb", "1f", 0, 0.5, 0.5], ["Sc", "1g", 0.5, 0, 0.5], ["Te", "2m", 0.2438, 0, 0.6996], ["Te", "2n", 0.2789, 0.5, 0.3059]], "relaxed_in": "r²SCAN+rVV10", "starting_structure": "a calculated one from the Alexandria database"}, "ground_state": {"method": "r²SCAN+rVV10", "program": "our DFT code", "energy_above_hull_meV_per_atom": 8, "magnetic_order_without_4f_moments": "none"}, "notes_on_the_results": {"notes": ["VASP then ran HSE06 on two of the defect's structures and on the perfect cell, with the atoms held. Those are the states that were stable in r²SCAN or might become so, and the hybrid hasn't tested any other charge. The valence-band top is the perfect cell's highest level, moved by r²SCAN's step from its k-point to the true top, and the gap of 1.7 eV is HSE06's by our DFT code. Spin–orbit coupling is left out, and may narrow that gap by up to a few tenths of an eV. The 4f electrons of Tb are held in the core, so any band edge, level or trapping that they would bring is left out.", "As the Fermi level rises through the gap, the defect's charge goes from +1 to 0. (+1/0) is shallow: no deeper state of its electron was found, and a hydrogen-like model with a calculated band mass of 0.61 free-electron masses binds it by roughly 0.054 eV. No negative state was found to be stable in the gap.", "Counting from the valence-band top, the study from r²SCAN+rVV10's energies, in the same gap, has (+1/0) shallow, about 0.054 eV from the conduction-band bottom by a hydrogen-like model.", "At a charge of +1, it has 2 Tb at 2.27 Å and 1 Rb at 3.49 Å, where Te had 1 Sc at 2.98 Å, 2 Tb at 3.08 Å and 3 Rb at 3.56 to 3.64 Å (of which 2 Rb are now 4.45 Å away and 1 Sc is now 3.90 Å away), and lies 1.1 Å off the site.", "In HSE06 some of the charge is in a band at a charge of 0, so that state is left out.", "At a charge of −1 the extra electrons spread widely from each of the search's usual starting structures that settled in PBEsol, whose conduction band lies too low. So four distorted starting structures were relaxed again at a k-point where that band lies 0.19 eV higher. None gave a settled structure with those electrons localised in the gap. A DX centre isn't ruled out.", "These further numbers aren't settled. A state at a charge of 0 isn't counted, since some of the charge is in a band. If it is counted, then by HSE06's own states, at +1 and 0, (+1/0) lies 0.00 eV inside the conduction band. The energy of so spread an electron depends on the cell. At its one k-point, the perfect crystal's lowest empty level lies 0.24 eV above the conduction-band bottom, and the electron gains up to 0.08 eV by exchange with itself."], "on_the_method": {"known_error": "Twenty donors' levels were 0.13 eV from measured ones on average, but the eight deeper than 0.1 eV were 0.3 off and the worst 1.2."}}, "run_times": {"this_property": ["Our DFT code, r²SCAN single point, 2 runs (8 atoms): 7 s (36 k-points) and 17 s (140 k-points) on 4 vCPUs (Intel Xeon).", "Our DFT code, r²SCAN single point with band energies (8 atoms, 36 k-points, bands at 96 k-points): 14 s on 16 vCPUs (Intel Xeon).", "Our DFT code, r²SCAN single point with band energies, 2 runs (8 atoms): 12 s (36 k-points, bands at 21 k-points) and 13 s (72 k-points, bands at 4 k-points) on 4 vCPUs (Intel Xeon).", "Our DFT code, HSE06 single point with band energies (8 atoms, 48 k-points, bands at 1 k-point): 1.9 min on 16 vCPUs (Intel Xeon).", "Our DFT code, r²SCAN DFPT Γ-point phonons, permittivity and Born charges with their ground state (8 atoms, 80 k-points, 384-point k-mesh for the field's response in a reduced basis, 672-point k-mesh for the sum of the electric susceptibility): 9.0 min on 16 vCPUs (Intel Xeon).", "pydefect, finite-size charge corrections, 12 runs: 2 to 4 s each on 4 vCPUs (AMD EPYC), summing to 32 s.", "Its runs, timed or not, include those on the perfect crystal, and the semilocal search for the defect's structures."]}}